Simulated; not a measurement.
{"formula": "ZrAl", "space_group": "Cmcm", "property": "surface energy and work function", "of": {"face": "(0 1 0)", "termination": "Zr, with Al at 0.96 Å beneath it as cut"}, "method": {"name": "r²SCAN on a slab", "program": "dft", "known_error": "In our r²SCAN tests, work functions were 0.2 eV too low on average and up to 0.7 (37 faces of 16 crystals), and five elements' mean surface energies within 21% of measurement; compounds' are untested."}, "notes": ["The surface stress is rough: in our test on one face of a metal, it went from 0.8 to 1.9 N/m with the mesh and the thickness.", "The cut breaks 27.8 Zr–Zr (3.37 Å) and 13.9 Zr–Al (2.94 Å) bonds per nm², for the two new faces together.", "The slab is bare and stoichiometric. A learned potential (PET-OMat) chose its cut and starting positions, from which r²SCAN relaxed it. A reconstruction may have been missed, and no other thickness was tried."], "caution": "The crystal's structure or ground state is in some doubt; see the notes after the results.", "structure": {"cell": {"a": 3.369, "b": 10.904, "c": 4.274}, "sites": [["Zr", "4c", 0, 0.1592, 0.25], ["Al", "4c", 0, 0.4289, 0.25]], "relaxed_in": "r²SCAN", "starting_structure": "a calculated one from the Materials Project", "slab": {"atoms": 12, "thickness_A": 16.4, "surface_cell": {"a": 3.37, "b": 4.27, "gamma": 90.0}}}, "values": {"surface_energy_J_per_m2": 1.91, "work_function_eV": 3.14, "tensile_surface_stress_averaged_over_directions_N_per_m": 0.3, "outer_atoms_move_out_from_slab_middle_A": {"Zr": -0.18}}, "ground_state": {"method": "r²SCAN", "program": "dft", "energy_above_hull_meV_per_atom": 22, "magnetic_order": "none"}, "notes_on_the_results": {"notes": ["The remaining notes are on the crystal's structure and ground state.", "Learned potentials relaxed some other structures of this formula and put them higher, and DFT didn't calculate them, so one may still be lower."]}, "run_times": {"this_property": ["The learned potential PET-OMat, first guess at the structure, which DFT may not use (4 atoms): 8 s on 4 vCPUs (Intel Xeon).", "The learned potential PET-OMat, screening and relaxations of candidate slabs, 4 runs (at most 112 atoms): from 20 s (1 face) to 66 s (12 faces) on 16 vCPUs, summing to 2.3 min.", "r²SCAN relaxation in a fixed cell, 3 runs (cell with vacuum): from 10 s (12 atoms, 99 k-points, 4 steps) to 29 s (20 atoms, 66 k-points, 4 steps) on 16 vCPUs (AMD EPYC), summing to 51 s.", "r²SCAN single point, 3 runs (cell with vacuum): from 11 s (12 atoms, 221 k-points) to 32 s (20 atoms, 136 k-points) on 16 vCPUs (AMD EPYC), summing to 60 s.", "r²SCAN single point, 3 runs (4 atoms): from 25 s (2,652 k-points) to 42 s (2,720 k-points) on 4 vCPUs (AMD EPYC), summing to 93 s.", "Together these used 73 vCPU-minutes.", "These runs were for 3 cuts of its faces together."]}}